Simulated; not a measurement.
{"material": "Fm-3m Ir₂P(100) on P4/mmm FePt(001)", "family": "joints between two conductors", "design": {"substrate": "FePt", "film": "Ir2P", "fit": 1}, "method": "One abrupt interface between two stoichiometric slabs in vacuum, at 0 K, with the film strained to the substrate. Indices are on the axes of each space group's standard setting. Each crystal was relaxed beforehand in r²SCAN+rVV10 in VASP. The learned potential PET-MAD ranked its faces and endings, and with D3 chose the arrangement, and but for magnetic metals and some other magnets set the film's thinning and inner displacements and each slab's far face, which DFT holds as they are. r²SCAN+rVV10 in our DFT code (PAW, 480 eV, dipole correction) relaxed up to 6 Å on each side of the interface, and the same atoms of each slab alone, for up to three pairs of endings. The values are those of the pair with the highest work of separation less the cost of its two cuts, which is the potential's less what the bare slabs gain in DFT.", "check_against_measurements": {"summary": "The works were compared with published values for 30 pairs. The 6 pairs of solid elements, whose values rest on estimated surface energies, were 0.27 J/m² off (root mean square), but the 24 of a metal on a carbide, nitride or boride, mostly measured as liquid drops and then raised by 28% (the median by which the solid metals' calculated surface energies exceed their liquids' measured surface tensions), were 1.3 J/m² too high on average, and their differences hardly beat predicting none (1.15 against 1.26 J/m²). The work functions of 41 faces, nearly all of elements, were 0.31 eV off, and 0.11 eV too low on average. Works between other compounds, and the distance, are unchecked. About a fifth of the library was added after this comparison: most of its magnets, ordered alloys and semimetals, every crystal of over 24 atoms, and those with Pr, Nd or a noble gas.", "properties": {"work of separation": {"bar": "missed, with an error in a change of 1.18 J/m², against a bar of 0.45 and 1.44 for predicting no change", "least_change_taken_as_resolved": "1.45 J/m²"}, "contact potential": {"bar": "missed, with an error in a change of 0.41 eV, against a bar of 0.30 and 0.82 for predicting no change", "least_change_taken_as_resolved": "0.45 eV"}}}, "warnings": ["Nothing tests how far the two crystals would react in time, or whether this interface could be grown. Other faces, endings or oxygen contents can give very different values."], "substrate": {"formula": "FePt", "space_group": "P4/mmm", "lattice_lengths_A": [2.727, 2.727, 3.709], "face": "(001)", "cells_in_the_ending": 1, "outer_planes_before_relaxing": "Fe, Pt at 1.9 Å", "on_the_relaxed_bare_face": "each element's outermost atom lies at a depth of 0.0 Å for Fe and 1.8 Å for Pt", "bare_work_function_eV": 4.52}, "film": {"formula": "Ir2P", "space_group": "Fm-3m", "lattice_lengths_A": [5.531, 5.531, 5.531], "face": "(100)", "cells_in_the_ending": 1, "outer_planes_before_relaxing": "Ir₂, P at 1.4 Å, Ir₂ at 2.8 Å", "on_the_relaxed_bare_face": "each element's outermost atom lies at a depth of 0.0 Å for Ir and 1.3 Å for P", "note": "The lattice lengths are the unstrained crystal's, and the bare levels the strained film's.", "bare_work_function_eV": 5.23}, "fit": "1 cell of Ir₂P(100) on 2 of FePt(001), with [01-1] along [110], in 14.9 Å² and 31 atoms; the film is strained by −1.4% and −1.4% in the plane and +0.5% along its normal", "values": {"work_of_separation_J_per_m2": 6.52, "shortest_distance_across_A": 2.58, "contact_potential_eV": 0.71}, "standard_errors": {}, "definitions": {"work_of_separation_J_per_m2": "The energy to part the interface into two relaxed slabs, with the film still strained.", "shortest_distance_across_A": "The shortest distance between an atom of the substrate and one of the film.", "contact_potential_eV": "The film's work function less the substrate's, on the bare faces that join."}, "search": ["the learned potential PET-MAD, with D3's dispersion, relaxed 32 placings of 4 pairs of endings, and has a work of separation of 8.84 J/m² for this one", "FePt ends, before relaxing and in one cell of its face, in Fe, Pt at 1.9 Å", "Ir₂P ends, before relaxing and in one cell of its face, in Ir₂, P at 1.4 Å, Ir₂ at 2.8 Å", "the potential has no spin, and was given Cr in place of Fe", "in the search, ferromagnetic FePt kept its bulk's structure throughout"], "other_endings": [], "bonding": "shortest distance across 2.58 Å (Ir–Fe, the film's atom first); contacts within 1.17 times their covalent radii and 0.7 Å of both atoms' shortest: Ir–Fe 53.8 per nm² at 2.58–2.64 Å", "structure": {"cell_A": [[2.727, 2.727, 0.0], [-2.727, 2.727, 0.0], [0.0, 0.0, 40.32]], "symbols": "Pt Fe Pt Fe Pt Fe Pt Fe Pt Fe Pt Fe Pt Fe Pt Fe P Ir Ir P Ir Ir P Ir Ir P Ir Ir P Ir Ir", "substrate_atoms": 16, "positions_from_the_learned_potential_A": [[1.36, 1.36, 6.61], [0.0, 0.0, 8.47], [1.36, 1.36, 10.32], [0.0, 0.0, 12.18], [1.36, 1.36, 14.03], [0.0, 0.0, 15.89], [1.36, 1.36, 17.74], [0.0, 0.0, 19.59], [-1.36, 1.36, 6.61], [0.0, 2.73, 8.47], [-1.36, 1.36, 10.32], [0.0, 2.73, 12.18], [-1.36, 1.36, 14.03], [0.0, 2.73, 15.89], [-1.36, 1.36, 17.74], [0.0, 2.73, 19.59], [0.0, 2.73, 33.71], [1.36, 1.37, 32.42], [-1.36, 1.37, 32.42], [0.0, 0.01, 31.04], [-1.36, 1.37, 29.64], [1.36, 1.37, 29.64], [-0.0, 2.74, 28.27], [1.36, 1.37, 26.88], [-1.36, 1.37, 26.88], [0.0, 0.01, 25.51], [-1.36, 1.37, 24.11], [1.36, 1.37, 24.11], [0.0, 2.73, 22.77], [1.36, 1.36, 21.3], [-1.36, 1.37, 21.3]], "relaxed_positions_A": [[1.36, 1.36, 6.61], [0.0, 0.0, 8.47], [1.36, 1.36, 10.32], [0.0, 0.0, 12.18], [1.36, 1.36, 14.03], [0.0, 0.0, 15.88], [1.36, 1.37, 17.74], [-0.0, 0.0, 19.61], [-1.36, 1.36, 6.61], [0.0, 2.73, 8.47], [-1.36, 1.36, 10.32], [0.0, 2.73, 12.18], [-1.36, 1.36, 14.03], [-0.0, 2.73, 15.87], [-1.36, 1.37, 17.74], [0.0, 2.73, 19.52], [0.0, 2.73, 33.71], [1.36, 1.37, 32.42], [-1.36, 1.37, 32.42], [0.0, 0.01, 31.04], [-1.36, 1.37, 29.64], [1.36, 1.37, 29.64], [0.0, 2.73, 28.27], [1.36, 1.37, 26.88], [-1.36, 1.37, 26.88], [0.0, 0.01, 25.5], [-1.36, 1.37, 24.11], [1.36, 1.37, 24.11], [0.0, 2.73, 22.75], [1.36, 1.37, 21.32], [-1.36, 1.37, 21.32]], "largest_force_eV_per_A": 0.055}, "run_times": ["structure search with the learned potential PET-MAD and D3 (31 atoms): 102 s on 16 vCPUs (AMD EPYC).", "r²SCAN+rVV10 relaxation of a slab in our DFT code, 3 runs (15 to 31 atoms): 20 to 100 s each on 16 vCPUs (AMD EPYC).", "r²SCAN+rVV10 single point of a slab in our DFT code, 3 runs (15 to 31 atoms): 17 to 134 s each on 16 vCPUs (AMD EPYC, Intel Xeon)."]}